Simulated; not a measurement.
{"formula": "LiZrP", "space_group": "I4/mmm", "property": "electric field gradients and quadrupole couplings", "method": {"name": "r²SCAN", "program": "dft", "known_error": "In our tests on 74 crystals, 83 quadrupole couplings of various elements lay typically 10% from the measured ones, and within 25% four times in five, though small ones can be far off."}, "notes": ["The gradients are for atoms at rest. Vzz is the tensor's principal value of largest size. A coupling is the size of eQVzz/h, for the isotope's tabulated quadrupole moment Q (Stone, IAEA, INDC(NDS)-0833, 2021)."], "caution": "Some of these results are doubtful; see the notes after them.", "structure": {"cell": {"a": 3.67, "c": 14.254}, "sites": [["Li", "4c", 0, 0.5, 0], ["Zr", "4e", 0, 0, 0.1786], ["P", "4e", 0, 0, 0.3695]], "relaxed_in": "r²SCAN", "starting_structure": "a guess, made by putting other elements into another crystal's structure, and relaxing or resizing it with learned potentials"}, "values": {"sites": {"Li": {"Vzz_1e21_V_per_m2": -0.11, "asymmetry": 0.96, "Vzz_axis": "at right angles to c", "isotope": "7Li", "quadrupole_coupling_size_MHz": 0.105, "highest_NQR_line_MHz": 0.06}, "Zr": {"Vzz_1e21_V_per_m2": 1.53, "asymmetry": 0.0, "isotope": "91Zr", "quadrupole_coupling_size_MHz": 6.49, "highest_NQR_line_MHz": 1.95}, "P": {"Vzz_1e21_V_per_m2": 1.67, "asymmetry": 0.0}}}, "ground_state": {"method": "r²SCAN", "program": "dft", "energy_above_hull_meV_per_atom": 0, "magnetic_order": "none"}, "notes_on_the_results": {"notes": ["At Zr and P, a coarser mesh of k-points may change the gradient by up to a quarter, or by 0.04 × 10²¹ V/m² where it is small.", "Where the asymmetry is near 1, Vzz's sign and axis say little."]}, "run_times": {"this_property": ["r²SCAN single point with electric field gradients (6 atoms, 4,096 k-points): 14 s on 16 vCPUs (Intel Xeon).", "r²SCAN single point with electric field gradients (6 atoms, 1,944 k-points): 19 s on 4 vCPUs (Intel Xeon).", "Together these used 5.0 vCPU-minutes."]}}